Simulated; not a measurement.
{"formula": "La2PtCu4Ge3", "space_group": "P-4m2", "property": "relaxed structure and formation energy", "method": {"name": "r²SCAN", "program": "dft", "known_error": "On alloys and other crystals with few anions or none in our tests, it missed measured formation enthalpies by 0.05 eV per atom and volumes by 1.5% on average. Its competing phases and elements may have used any of our builds. Put on one zero, their energies agreed within 0.13 meV per atom in nine of ten, but about one magnetic run in fifty ended in another state."}, "notes": ["A learned potential took the relaxation's first steps, and DFT finished it. No distortion of lower symmetry was looked for, except any that an order of spins or orbitals brings, so the crystal may be unstable against one.", "The values with spin–orbit coupling rest on a further run, with no atom moved. All the others leave it out.", "The hull is built from a list of measured and predicted phases of these elements, in the same method. Most of those were relaxed by a learned potential and then loosely by DFT, which in a few left the potential's cell as it was.", "In our tests the cohesive energies of 22 transition metals missed by 0.4 eV per atom on average, and a compound carries its elements' errors in proportion.", "The states at the Fermi level are averaged over about 0.1 eV.", "A label such as Cu1 counts that element's sites, in the structure's order.", "The formation energy is relative to double hcp La, fcc Pt, fcc Cu and diamond Ge.", "Our list of phases has no other structure of this formula, so none was compared."], "structure": {"cell": {"a": 4.261, "c": 9.961}, "sites": [["La", "2g", 0, 0.5, 0.2503], ["Pt", "1a", 0, 0, 0], ["Cu", "1c", 0.5, 0.5, 0.5], ["Cu", "1d", 0, 0, 0.5], ["Cu", "2g", 0, 0.5, 0.867], ["Ge", "1b", 0.5, 0.5, 0], ["Ge", "2g", 0, 0.5, 0.6265]], "relaxed_in": "r²SCAN", "before_relaxation": {"source": "a calculated one from the Alexandria database", "space_group": "P-4m2", "cell": {"a": 4.283, "c": 10.043}, "sites": [["La", "2g", 0, 0.5, 0.2501], ["Pt", "1a", 0, 0, 0], ["Cu", "1c", 0.5, 0.5, 0.5], ["Cu", "1d", 0, 0, 0.5], ["Cu", "2g", 0, 0.5, 0.8644], ["Ge", "1b", 0.5, 0.5, 0], ["Ge", "2g", 0, 0.5, 0.626]]}}, "values": {"formation_energy_eV_per_atom": -0.578, "energy_above_hull_meV_per_atom": 84, "cohesive_energy_eV_per_atom": 4.65, "band_gap_eV": 0.0, "states_at_fermi_level_per_eV_per_atom": 0.4, "unenhanced_sommerfeld_coefficient_mJ_per_K2_per_mol_of_atoms": 0.94, "density_g_per_cm3": 8.68, "volume_Å3_per_atom": 18.08, "magnetic_order": "none", "formation_energy_with_spin_orbit_eV_per_atom": -0.572, "band_gap_with_spin_orbit_eV": 0.0, "states_at_fermi_level_with_spin_orbit_per_eV_per_atom": 0.41, "dimensions_of_bonding": 3, "is_polar": false, "nearest_neighbours_Å": {"Cu–Ge": 2.4, "Pt–Cu": 2.51, "La–Cu": 3.23}, "neighbours": {"La": "8 Cu (4 at 3.23 and 4 at 3.27 Å), 6 Ge (4 at 3.25 and 2 at 3.28 Å) and 2 Pt at 3.28 Å [1 more Ge at 3.75 Å]", "Pt": "4 Cu at 2.51 Å, 4 Ge at 3.01 Å and 4 La at 3.28 Å [distorted cuboctahedron]", "Cu1 and Cu2": "4 Ge at 2.48 Å, 4 Cu at 3.01 Å and 4 La at 3.27 Å", "Cu3": "3 Ge (1 at 2.40 and 2 at 2.51 Å), 2 Pt at 2.51 Å and 4 La at 3.23 Å", "Ge1": "4 Cu at 2.51 Å, 4 Pt at 3.01 Å and 4 La at 3.28 Å [distorted cuboctahedron]", "Ge2": "5 Cu (1 at 2.40 and 4 at 2.48 Å) and 4 La at 3.25 Å [1 more La at 3.75 Å]"}, "shortest_distances_of_other_pairs_Å": {"Ge–Ge": 3.93}, "lowest_mixture_of_other_formulas": [{"formula": "LaCu2Ge2", "space_group": "I4/mmm", "share_of_atoms": 0.5, "formation_energy_eV_per_atom": -0.601, "structure_is_from": "the Materials Project"}, {"formula": "LaPtGe", "space_group": "I4_1md", "share_of_atoms": 0.3, "formation_energy_eV_per_atom": -1.206, "structure_is_from": "the Materials Project"}, {"formula": "Cu", "share_of_atoms": 0.2}], "energy_above_that_mixture_meV_per_atom": 84}, "notes_on_the_results": {"notes": ["No lower state came from starting with parallel spins."]}, "run_times": {"relaxation_and_ground_state": ["The learned potential PET-MAD, first guess at the structure, which DFT may not use (10 atoms): 15 s on 4 vCPUs (AMD EPYC).", "r²SCAN single point, 5 runs (10 atoms): from 18 s (192 k-points, light settings) to 39 s (486 k-points) on 4 vCPUs (Intel Xeon), summing to 2.5 min.", "r²SCAN relaxation (10 atoms, 256 k-points, 5 steps): 14 s on 16 vCPUs (AMD EPYC).", "r²SCAN single point with band energies (10 atoms, 256 k-points, bands at 126 k-points): 16 s on 16 vCPUs (AMD EPYC).", "r²SCAN single point with density of states (10 atoms, 147 k-points, 1,176-point k-mesh for the density of states): 31 s on 4 vCPUs (Intel Xeon).", "r²SCAN+SOC single point with density of states (10 atoms, 147 k-points, 1,176-point k-mesh for the density of states): 89 s on 16 vCPUs (Intel Xeon).", "Together these used 45 vCPU-minutes."]}}